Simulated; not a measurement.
{"formula": "Ti2IrSe6", "space_group": "C2/m", "property": "plasma frequency and Fermi velocity", "method": {"name": "r²SCAN+rVV10", "program": "The DFT code and BoltzTraP2 26.3.1", "known_error": "In our tests on 28 metals, its plasma frequencies missed the measured ones by 13% in the median and were mostly too high, most of all in the magnets Fe and FeSn, at 1.7 and 2.6 times the measured."}, "notes": ["BoltzTraP2 interpolated the bands from 2360 irreducible k-points. The sums over the Fermi surface are at 300 K, without spin–orbit coupling. The plasma frequency is Drude's, unscreened. All electrons are taken to have one mean free path λ, which isn't calculated. Correlations that make electrons heavier are left out."], "caution": "Some of these results are doubtful; see the notes after them.", "values": {"plasma_frequency_eV": 2.14, "rms_fermi_velocity_1e5_m_per_s": 4.08, "resistivity_times_mean_free_path_1e-16_ohm_m2": 49.5, "lowest_plasma_frequency_eV": 0.56, "highest_plasma_frequency_eV": 3.6, "resistivity_times_mean_free_path_along_best_axis_1e-16_ohm_m2": 18.0, "resistivity_times_mean_free_path_along_worst_axis_1e-16_ohm_m2": 419}, "structure": {"cell": {"a": 15.949, "b": 3.555, "c": 7.394, "beta": 111.23}, "sites": [["Ti", "4i", 0.344, 0, 0.6884], ["Ir", "2a", 0, 0, 0], ["Se", "4i", 0.1683, 0, 0.0805], ["Se", "4i", 0.1666, 0, 0.5681], ["Se", "4i", 0.4933, 0, 0.2346]], "relaxed_in": "r²SCAN+rVV10", "starting_structure": "a calculated one from the Alexandria database"}, "ground_state": {"method": "r²SCAN+rVV10", "program": "dft", "energy_above_hull_meV_per_atom": 36, "magnetic_order": "none"}, "notes_on_the_results": {"notes": ["The plasma frequency is 3.60 eV along b, 0.65 at 23° from the normal to the ab plane and 0.56 at 3° from [10−1], with a root mean square of 2.14. On their own k-mesh, these sums have 0.23 states per eV and atom at the Fermi level.", "The resistivity times λ is 18.0 × 10⁻¹⁶ Ω m² along b, 350 at 30° from [101] and 419 at 12° from [10−1], with a harmonic mean of 49.5.", "Its free electrons move almost only along one direction. Such a metal often opens a gap by a Peierls distortion, which needs a larger cell or less symmetry than the relaxation allows."]}, "run_times": {"this_property": ["r²SCAN+rVV10 single point with band energies, 8 runs (9 atoms, 240 k-points): from 11 s (bands at 121 k-points) to 30 s (bands at 1,180 k-points) on 16 vCPUs (AMD EPYC), summing to 2.6 min.", "BoltzTraP2, band interpolation and Boltzmann transport, 4 runs (9 atoms, 4 bands): from 2 s (121 irreducible k-points) to 33 s (2,360 irreducible k-points) on 4 vCPUs (AMD EPYC), summing to 44 s.", "Together these used 45 vCPU-minutes."]}}